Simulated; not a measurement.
{"formula": "Ca2Mg3Pt2Sn", "space_group": "Cm", "property": "relaxed structure and formation energy", "method": {"name": "r²SCAN", "program": "our DFT code", "known_error": "On alloys and other crystals with few anions or none in our tests, it missed measured formation enthalpies by 0.05 eV per atom and volumes by 1.5% on average. Its competing phases and elements may have used any of our builds. Put on one zero, their energies agreed within 0.13 meV per atom in nine of ten, but about one magnetic run in fifty ended in another state."}, "notes": ["A learned potential took the relaxation's first steps, and DFT finished it. No distortion of lower symmetry was looked for, except any that an order of spins or orbitals brings, so the crystal may be unstable against one.", "The values with spin–orbit coupling rest on a further run, with no atom moved. All the others leave it out. In our tests on six compounds, our DFT code and VASP differed by 0.01 eV per atom on average in the coupling's effect on the formation energy.", "The hull is built from a list of measured and predicted phases of these elements, in the same method. Most of those were relaxed by a learned potential and then loosely by DFT, which in a few left the potential's cell as it was.", "In our tests the cohesive energies of 22 transition metals missed by 0.4 eV per atom on average, and a compound carries its elements' errors in proportion.", "The states at the Fermi level are averaged over about 0.1 eV.", "A label such as Ca1 counts that element's sites, in the structure's order.", "The formation energy is relative to fcc Ca, hcp Mg, fcc Pt and grey Sn.", "Our list of phases has no other structure of this formula, so none was compared.", "r²SCAN puts grey tin, the reference for Sn, about 0.1 eV per atom too far below white tin, the metal (against the real difference in Mehl et al., arXiv:2010.07168). So a metal's formation energy can be about 0.1 eV too high for each Sn atom, as our fit to measured intermetallics also finds, with a wide scatter. That changes its energy above the hull only where elemental Sn is a competing phase."], "values": {"formation_energy_eV_per_atom": -0.75, "energy_above_hull_meV_per_atom": 53, "cohesive_energy_eV_per_atom": 3.74, "band_gap_eV": 0.0, "states_at_fermi_level_per_eV_per_atom": 0.41, "unenhanced_sommerfeld_coefficient_mJ_per_K2_per_mol_of_atoms": 0.97, "density_g_per_cm3": 6.1, "volume_Å3_per_atom": 22.52, "magnetic_order": "none", "formation_energy_with_spin_orbit_eV_per_atom": -0.732, "band_gap_with_spin_orbit_eV": 0.0, "states_at_fermi_level_with_spin_orbit_per_eV_per_atom": 0.41, "dimensions_of_bonding": 3, "is_polar": true, "nearest_neighbours_Å": {"Mg–Pt": 2.73, "Pt–Sn": 2.78, "Ca–Pt": 2.95}, "neighbours": {"Ca1": "3 Pt (1 at 2.95 and 2 at 3.11 Å), 8 Mg at 3.30 to 3.49 Å and 2 Sn at 3.35 Å", "Ca2": "3 Pt (1 at 2.97 and 2 at 3.10 Å), 7 Mg at 3.27 to 3.53 Å and 3 Sn (1 at 3.41 and 2 at 3.42 Å)", "Mg1": "3 Pt (1 at 2.73 and 2 at 2.74 Å), 3 Mg (2 at 2.97 and 1 at 3.51 Å), 1 Sn at 3.11 Å and 5 Ca (1 at 3.27, 2 at 3.49 and 2 at 3.53 Å)", "Mg2": "3 Pt (2 at 2.74 and 1 at 2.75 Å), 1 Mg at 3.08 Å, 3 Sn (2 at 3.12 and 1 at 3.25 Å) and 5 Ca (1 at 3.30, 2 at 3.40 and 2 at 3.48 Å)", "Mg3": "3 Pt (1 at 2.74 and 2 at 2.76 Å), 4 Mg (2 at 2.97, 1 at 3.08 and 1 at 3.51 Å) and 5 Ca (1 at 3.33, 2 at 3.47 and 2 at 3.49 Å)", "Pt1": "5 Mg (1 at 2.73, 2 at 2.74 and 2 at 2.76 Å), 1 Sn at 2.78 Å and 3 Ca (1 at 2.95 and 2 at 3.11 Å)", "Pt2": "4 Mg (3 at 2.74 and 1 at 2.75 Å), 2 Sn at 2.79 Å and 3 Ca (1 at 2.97 and 2 at 3.10 Å)", "Sn": "3 Pt (1 at 2.78 and 2 at 2.79 Å), 4 Mg (1 at 3.11, 2 at 3.12 and 1 at 3.25 Å) and 5 Ca (2 at 3.35, 1 at 3.41 and 2 at 3.42 Å)"}, "lowest_mixture_of_other_formulas": [{"formula": "CaMgPt", "space_group": "Pnma", "share_of_atoms": 0.375, "formation_energy_eV_per_atom": -0.872, "structure_is_by_analogy": true}, {"formula": "CaMgSn", "space_group": "Pnma", "share_of_atoms": 0.25, "formation_energy_eV_per_atom": -0.65, "structure_is_from": "the Materials Project"}, {"formula": "Mg3Pt2", "space_group": "C2/c", "share_of_atoms": 0.208, "formation_energy_eV_per_atom": -0.82, "structure_is_from": "our own calculations"}, {"formula": "CaMgPtSn", "space_group": "Cmc2_1", "share_of_atoms": 0.167, "formation_energy_eV_per_atom": -0.855, "structure_is_from": "OQMD"}], "energy_above_that_mixture_meV_per_atom": 53}, "structure": {"cell": {"a": 10.384, "b": 4.328, "c": 8.018, "beta": 90.78}, "sites": [["Ca", "2a", 0, 0, 0], ["Ca", "2a", 0.1193, 0, 0.5056], ["Mg", "2a", 0.3941, 0, 0.3115], ["Mg", "2a", 0.7162, 0, 0.8102], ["Mg", "2a", 0.7184, 0, 0.1948], ["Pt", "2a", 0.2845, 0, 0.0003], ["Pt", "2a", 0.8332, 0, 0.505], ["Sn", "2a", 0.414, 0, 0.699]], "relaxed_in": "r²SCAN", "before_relaxation": {"source": "a calculated one from the Open Quantum Materials Database", "space_group": "Cm", "cell": {"a": 10.446, "b": 4.359, "c": 8.017, "beta": 90.56}, "sites": [["Ca", "2a", 0, 0, 0], ["Ca", "2a", 0.1228, 0, 0.5049], ["Mg", "2a", 0.3977, 0, 0.3099], ["Mg", "2a", 0.7156, 0, 0.8098], ["Mg", "2a", 0.7176, 0, 0.1957], ["Pt", "2a", 0.2846, 0, 0.0006], ["Pt", "2a", 0.8356, 0, 0.5043], ["Sn", "2a", 0.4189, 0, 0.6991]]}}, "notes_on_the_results": {"notes": ["No moments survive from a start with parallel spins."]}, "run_times": {"relaxation_and_ground_state": ["The learned potential PET-MAD, first guess at the structure, which DFT may not use (8 atoms): 17 s on 4 vCPUs (AMD EPYC).", "Our DFT code, r²SCAN single point, 3 runs (8 atoms): from 14 s (200 k-points, light settings) to 29 s (200 k-points, spin-polarised, light settings) on 4 vCPUs (AMD EPYC), summing to 64 s.", "Our DFT code, r²SCAN single point (8 atoms, 540 k-points): 14 s on 16 vCPUs (AMD EPYC).", "Our DFT code, r²SCAN relaxation (8 atoms, 240 k-points, 5 steps): 16 s on 16 vCPUs (AMD EPYC).", "Our DFT code, r²SCAN single point with band energies (8 atoms, 240 k-points, bands at 324 k-points): 17 s on 16 vCPUs (AMD EPYC).", "Our DFT code, r²SCAN single point with density of states (8 atoms, 108 k-points, 864-point k-mesh for the density of states): 14 s on 16 vCPUs (AMD EPYC).", "Our DFT code, r²SCAN+SOC single point with density of states (8 atoms, 108 k-points, 864-point k-mesh for the density of states): 31 s on 16 vCPUs (AMD EPYC).", "Together these used 30 vCPU-minutes."]}}